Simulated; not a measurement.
{"formula": "Fe5Al", "space_group": "C2/m", "property": "relaxed structure and formation energy", "method": {"name": "r²SCAN", "program": "dft", "known_error": "On magnetic metals in our tests, it missed measured formation enthalpies by 0.08 eV per atom and volumes by 2% on average. Its competing phases and elements may have used one too. Put on one zero, their energies agreed within 0.13 meV per atom in nine of ten, but about one magnetic run in fifty ended in another state."}, "notes": ["A learned potential took the relaxation's first steps, and DFT finished it. No distortion of lower symmetry was looked for, except any that an order of spins or orbitals brings, so the crystal may be unstable against one.", "The hull is built from a list of measured and predicted phases of these elements, in the same method. Most of those were relaxed by a learned potential and then loosely by DFT, which in a few left the potential's cell as it was.", "In our tests the cohesive energies of 22 transition metals missed by 0.4 eV per atom on average, and a compound carries its elements' errors in proportion.", "The states at the Fermi level are averaged over about 0.1 eV.", "A label such as Fe1 counts that element's sites, in the structure's order.", "The formation energy is relative to ferromagnetic bcc Fe and fcc Al.", "r²SCAN puts the magnetic metals Cr, Fe and Co too low in energy beside many of their compounds, so one that has been made can seem unstable, most of all where that element is among its competing phases. In our tests, the formation energies of CoSb, Co₂P, Zr₂Co, HfCo₂, FeGe, FeSi and Cr₃Si lay about 0.1 to 0.2 eV per atom above measured ones, but those of Pt's alloys with Cr or Fe (CrPt₃, FePt, FePt₃ and Fe₃Pt) lay about as far below.", "r²SCAN can give a metal moments that are too large, or that the real one lacks, and can choose the wrong order."], "structure": {"cell": {"a": 8.645, "b": 4.07, "c": 5.021, "beta": 125.86}, "sites": [["Fe", "2a", 0, 0, 0], ["Fe", "4i", 0.3275, 0, 0.1506], ["Fe", "4i", 0.3398, 0, 0.6619], ["Al", "2c", 0, 0, 0.5]], "relaxed_in": "r²SCAN", "before_relaxation": {"source": "a guess, made by putting other elements into another crystal's structure, and relaxing or resizing it with learned potentials", "space_group": "C2/m", "cell": {"a": 8.641, "b": 4.056, "c": 5.02, "beta": 125.51}, "sites": [["Fe", "2a", 0, 0, 0], ["Fe", "4i", 0.3265, 0, 0.1493], ["Fe", "4i", 0.3401, 0, 0.6616], ["Al", "2c", 0, 0, 0.5]]}}, "values": {"formation_energy_eV_per_atom": -0.138, "energy_above_hull_meV_per_atom": 0, "cohesive_energy_eV_per_atom": 4.62, "band_gap_eV": 0.0, "states_at_fermi_level_per_eV_per_atom": 0.49, "unenhanced_sommerfeld_coefficient_mJ_per_K2_per_mol_of_atoms": 1.15, "density_g_per_cm3": 7.1, "volume_Å3_per_atom": 11.93, "magnetic_order": "ferromagnetic", "kind_of_order_is_decided_in_this_method": true, "net_moment_μB_per_formula_unit": 12.37, "dimensions_of_bonding": 3, "is_polar": false, "nearest_neighbours_Å": {"Fe–Fe": 2.42, "Fe–Al": 2.51}, "neighbours": {"Fe1": "12 Fe (2 at 2.47, 4 at 2.49 and 6 at 2.87 Å) and 2 Al at 2.51 Å", "Fe2": "11 Fe (6 at 2.42 to 2.52 and 5 at 2.87 to 2.99 Å) and 3 Al (2 at 2.53 and 1 at 2.80 Å)", "Fe3": "11 Fe (7 at 2.45 to 2.52 and 4 at 2.86 to 2.95 Å) and 3 Al (1 at 2.55 and 2 at 2.84 Å)", "Al": "14 Fe at 2.51 to 2.84 Å"}, "lowest_mixture_of_other_formulas": [{"formula": "Fe13Al2", "space_group": "P-1", "share_of_atoms": 0.714, "formation_energy_eV_per_atom": -0.108, "structure_is_from": "our own calculations"}, {"formula": "Fe3Al", "space_group": "R-3m", "share_of_atoms": 0.286, "formation_energy_eV_per_atom": -0.188, "structure_is_from": "our own calculations"}], "energy_above_that_mixture_meV_per_atom": -7}, "notes_on_the_results": {"notes": ["An estimate puts this formula's other structure higher. It rests on a stored DFT result in the DFT code's r²SCAN+rVV10, shifted by a fit to the scale of the DFT code's r²SCAN. Only the shift depends on a structure that a learned potential relaxed.", "The relaxed crystal is itself among the listed phases, one built by analogy with a form of Fe₄GaAl."]}, "run_times": {"relaxation_and_ground_state": ["The learned potential PET-OMat, first guess at the structure, which DFT may not use (6 atoms): 7 s on 4 vCPUs (Intel Xeon).", "r²SCAN single point, 7 runs (6 atoms): from 9 s (135 k-points, spin-polarised) to 25 s (600 k-points, spin-polarised, light settings) on 4 vCPUs (AMD EPYC), summing to 1.8 min.", "r²SCAN single point, 22 runs (spin-polarised): from 5 s to 22 s (both of those: 12 atoms, 300 k-points, light settings) on 16 vCPUs, summing to 4.1 min.", "r²SCAN relaxation, 4 runs (spin-polarised): from 14 s (6 atoms, 576 k-points, 6 steps) to 52 s (12 atoms, 320 k-points, 9 steps) on 16 vCPUs, summing to 1.7 min.", "r²SCAN single point (12 atoms, 300 k-points, spin-polarised, light settings): 38 s on 16 vCPUs (AMD EPYC).", "r²SCAN single point with band energies, 2 runs (6 atoms, 1,152 k-points, spin-polarised): 14 s (bands at 388 k-points) and 17 s (bands at 389 k-points) on 16 vCPUs (AMD EPYC).", "Together these used 2.0 vCPU-hours."]}}